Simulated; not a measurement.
{"material": "amorphous MgSnO₃ on Ge", "family": "amorphous insulators on silicon, germanium and other cubic channels", "design": {"channel": "Ge", "host": "Sn", "guest": "Mg", "share": 0.5, "nitrogen": 0}, "what": "one periodic stack of amorphous MgSnO₃ and Ge(001), with two interfaces", "formula": "Mg29Sn29Ge88O103", "method": "A stack is periodic, with two abrupt interfaces on Ge(001), and has no native oxide, interlayer, hydrogen or fixed charge. The insulator has just enough extra anions to take the electrons of the faces' cut bonds. The insulator was melted and quenched between the faces by the learned potential PET-MAD, with every mass set to 25 u, under restraints that keep the channel whole, its back bonds free of anions, the anions apart and the film unpolarised. Then r²SCAN relaxed it for up to about eight steps at one k-point, with the channel's inner planes held, and lined up the two sides by the potentials at their atoms. The insulator's edges are medians over 6 cells of the glass alone, which PET-MAD quenched and r²SCAN relaxed. They are from PBE0 with 1/ε∞ of exact exchange, in one snapshot of PET-MAD's zero-point and 300 K vibrations. The channel's edges are HSE06's at r²SCAN's lattice, with the valence edge raised as spin–orbit coupling raises r²SCAN's. The code is our DFT code, but for the channel's lattice and spin–orbit shift and the glass's ε∞, which are VASP's.", "check_against_measurements": {"summary": "This method failed its check, against internal photoemission from one group on 12 channels and photoemission from seven groups on silicon. Between channels, a change in the insulator's conduction edge over the channel's valence edge was 0.68 eV off (root mean square), where 0.5 was allowed and predicting no change gives 0.70. A change of insulator was 0.69 eV off for electrons, against 0.64, and 0.87 for holes, against 0.92. Without silica, both were about twice as far off as predicting no change. Against internal photoemission, the conduction edges of insulators other than silica lay 0.5 eV too low on silicon, on average, and 0.5 eV too high on germanium. Barriers for holes were 0.7 eV too high on average, and Al₂O₃'s and HfO₂'s on silicon 0.9 to 2.3 eV too high. Nine of the alloy channels weren't compared, SiGe among them. The channel's gap, which the barrier for electrons subtracts, is unchecked, as are the density, the permittivity and the bonds.", "properties": {}}, "caveats": ["The potential feels no long-range field, and it sets where the ions near the interface end up, and so the interface's dipole. Melting eight pairs again in r²SCAN moved their mean barriers by up to 0.7 eV, and the standard errors leave that out.", "A stack has a gap if r²SCAN gives it over 0.3 eV at its one k-point. The others are averaged in, and the mean is unsound if they are the majority.", "By our own rule, a cell is partly crystallised if its cations' strongest Bragg peak is over half a perfect crystal's. Glassy ones have 0.15 to 0.4 of it, and some lie between.", "The hybrid's gaps of these glasses can miss those of real films by about 2 eV either way. Silica's is 9.9 eV against a measured 8.9 (Afanas'ev and Stesmans, 2000)."], "this_stack": {"electron_barrier_ev": null, "hole_barrier_ev": null, "r2scan_gap_at_one_k_point_ev": 0.174}, "mean_of_all_stacks": {"electron_barrier_ev": null, "hole_barrier_ev": null, "percent_with_a_gap": 30.0}, "partly_crystallised": false, "strongest_bragg_peak_of_the_cations": 0.14, "mean_atom_of_the_channel_faces": {"bonds_to_insulator_anions": 2.188, "bonds_to_insulator_cations": 0.312, "bonds_along_the_face": 0.0, "share_with_under_four_bonds": 0.0}, "largest_force_left_ev_angstrom": 0.146, "quench_ps": 13.8, "structure_from_learned_potential": {"lattice_angstrom": [[11.361, 0.0, 0.0], [0.0, 11.361, 0.0], [0.0, 0.0, 33.143]], "sites_fractional": [["Ge", 0.9993, 0.994, 0.4344], ["Ge", 0.3245, 0.2385, 0.4393], ["Ge", 0.0297, 0.496, 0.4294], ["Ge", 0.2214, 0.7282, 0.4258], ["Ge", 0.5011, 0.0375, 0.4356], ["Ge", 0.739, 0.2228, 0.4355], ["Ge", 0.4814, 0.4873, 0.4283], ["Ge", 0.7712, 0.7868, 0.4332], ["Ge", 0.151, 0.361, 0.3878], ["Ge", 0.3828, 0.126, 0.3806], ["Ge", 0.1192, 0.8765, 0.3858], ["Ge", 0.3745, 0.6268, 0.3848], ["Ge", 0.6293, 0.369, 0.3901], ["Ge", 0.8841, 0.1283, 0.3892], ["Ge", 0.6231, 0.893, 0.3903], ["Ge", 0.8779, 0.6231, 0.3928], ["Ge", 0.0062, 0.2571, 0.3451], ["Ge", 0.2476, 0.9983, 0.3432], ["Ge", 0.9939, 0.747, 0.3443], ["Ge", 0.2494, 0.5002, 0.3425], ["Ge", 0.5069, 0.2559, 0.342], ["Ge", 0.7539, 0.0033, 0.3449], ["Ge", 0.5066, 0.7567, 0.3457], ["Ge", 0.752, 0.5018, 0.3469], ["Ge", 0.125, 0.125, 0.2999], ["Ge", 0.375, 0.375, 0.2999], ["Ge", 0.125, 0.625, 0.2999], ["Ge", 0.375, 0.875, 0.2999], ["Ge", 0.625, 0.125, 0.2999], ["Ge", 0.875, 0.375, 0.2999], ["Ge", 0.625, 0.625, 0.2999], ["Ge", 0.875, 0.875, 0.2999], ["Ge", 0.0, 0.0, 0.2571], ["Ge", 0.25, 0.25, 0.2571], ["Ge", 0.0, 0.5, 0.2571], ["Ge", 0.25, 0.75, 0.2571], ["Ge", 0.5, 0.0, 0.2571], ["Ge", 0.75, 0.25, 0.2571], ["Ge", 0.5, 0.5, 0.2571], ["Ge", 0.75, 0.75, 0.2571], ["Ge", 0.125, 0.375, 0.2142], ["Ge", 0.375, 0.125, 0.2142], ["Ge", 0.125, 0.875, 0.2142], ["Ge", 0.375, 0.625, 0.2142], ["Ge", 0.625, 0.375, 0.2142], ["Ge", 0.875, 0.125, 0.2142], ["Ge", 0.625, 0.875, 0.2142], ["Ge", 0.875, 0.625, 0.2142], ["Ge", 0.0, 0.25, 0.1714], ["Ge", 0.25, 0.0, 0.1714], ["Ge", 0.0, 0.75, 0.1714], ["Ge", 0.25, 0.5, 0.1714], ["Ge", 0.5, 0.25, 0.1714], ["Ge", 0.75, 0.0, 0.1714], ["Ge", 0.5, 0.75, 0.1714], ["Ge", 0.75, 0.5, 0.1714], ["Ge", 0.125, 0.125, 0.1285], ["Ge", 0.375, 0.375, 0.1285], ["Ge", 0.125, 0.625, 0.1285], ["Ge", 0.375, 0.875, 0.1285], ["Ge", 0.625, 0.125, 0.1285], ["Ge", 0.875, 0.375, 0.1285], ["Ge", 0.625, 0.625, 0.1285], ["Ge", 0.875, 0.875, 0.1285], ["Ge", 0.0003, 0.0049, 0.0842], ["Ge", 0.2494, 0.2491, 0.0816], ["Ge", 0.012, 0.492, 0.0859], ["Ge", 0.2483, 0.747, 0.0854], ["Ge", 0.4946, 0.0083, 0.0839], ["Ge", 0.7504, 0.2454, 0.0831], ["Ge", 0.508, 0.4944, 0.085], ["Ge", 0.743, 0.7557, 0.087], ["Ge", 0.1173, 0.3628, 0.0363], ["Ge", 0.3748, 0.1233, 0.0343], ["Ge", 0.119, 0.873, 0.043], ["Ge", 0.3775, 0.6175, 0.0455], ["Ge", 0.6305, 0.3696, 0.0384], ["Ge", 0.8772, 0.1258, 0.0369], ["Ge", 0.6234, 0.8858, 0.0432], ["Ge", 0.8747, 0.6235, 0.0524], ["Ge", 0.9531, 0.2676, 0.984], ["Ge", 0.2622, 0.961, 0.9956], ["Ge", 0.9682, 0.7548, 0.0061], ["Ge", 0.275, 0.4802, 0.9994], ["Ge", 0.4897, 0.2711, 0.9901], ["Ge", 0.7686, 0.9719, 0.9954], ["Ge", 0.4857, 0.7635, 0.0058], ["Ge", 0.7845, 0.4929, 0.0051], ["O", 0.7541, 0.7671, 0.8905], ["O", 0.81, 0.4311, 0.8703], ["O", 0.3668, 0.3887, 0.4495], ["Sn", 0.4311, 0.2743, 0.5764], ["O", 0.0141, 0.2288, 0.5412], ["O", 0.1005, 0.7524, 0.8298], ["O", 0.5164, 0.543, 0.4764], ["Mg", 0.5883, 0.1971, 0.5071], ["O", 0.1192, 0.3606, 0.6195], ["Sn", 0.8015, 0.9444, 0.8898], ["O", 0.9403, 0.3058, 0.7308], ["O", 0.1213, 0.618, 0.4487], ["O", 0.4869, 0.9758, 0.8027], ["Sn", 0.9302, 0.7426, 0.8529], ["Sn", 0.9546, 0.4642, 0.8395], ["Mg", 0.5963, 0.7802, 0.8555], ["O", 0.2985, 0.6444, 0.8134], ["O", 0.7302, 0.0123, 0.9447], ["Mg", 0.1423, 0.0954, 0.7383], ["O", 0.2471, 0.0246, 0.5389], ["O", 0.4503, 0.1723, 0.7201], ["Mg", 0.6797, 0.4932, 0.8411], ["O", 0.123, 0.9785, 0.6963], ["Mg", 0.5676, 0.2215, 0.6779], ["Sn", 0.2348, 0.7745, 0.605], ["Sn", 0.3407, 0.8957, 0.5106], ["O", 0.8533, 0.1069, 0.8793], ["Sn", 0.6033, 0.4248, 0.7399], ["Sn", 0.5196, 0.0062, 0.5999], ["O", 0.6365, 0.6521, 0.8188], ["O", 0.6219, 0.6917, 0.5523], ["O", 0.2122, 0.7344, 0.9075], ["O", 0.5406, 0.4502, 0.8681], ["O", 0.3224, 0.4081, 0.8714], ["Mg", 0.3851, 0.5555, 0.7315], ["O", 0.3877, 0.1287, 0.6046], ["O", 0.7831, 0.5253, 0.7235], ["Sn", 0.4518, 0.0057, 0.7429], ["Sn", 0.6592, 0.8552, 0.5338], ["Sn", 0.7005, 0.9347, 0.6874], ["O", 0.3275, 0.1752, 0.8805], ["O", 0.2517, 0.7533, 0.6631], ["Mg", 0.1878, 0.5982, 0.6727], ["Sn", 0.9816, 0.2493, 0.606], ["O", 0.3629, 0.8411, 0.9811], ["O", 0.649, 0.9495, 0.8589], ["Sn", 0.6118, 0.0885, 0.8228], ["O", 0.5061, 0.3356, 0.5275], ["Sn", 0.907, 0.6178, 0.5604], ["Sn", 0.7272, 0.6536, 0.7668], ["O", 0.8782, 0.9542, 0.6914], ["Sn", 0.8075, 0.2717, 0.7697], ["O", 0.6144, 0.1935, 0.871], ["Mg", 0.8524, 0.448, 0.9254], ["O", 0.9453, 0.2973, 0.8097], ["Sn", 0.0136, 0.9972, 0.6499], ["O", 0.0026, 0.4683, 0.5572], ["O", 0.5675, 0.599, 0.7408], ["O", 0.6466, 0.5236, 0.6213], ["Sn", 0.4696, 0.2941, 0.8778], ["O", 0.753, 0.5547, 0.9574], ["O", 0.2412, 0.5252, 0.5233], ["Sn", 0.1878, 0.4568, 0.5747], ["Sn", 0.4733, 0.4859, 0.6397], ["O", 0.7857, 0.8013, 0.7417], ["Sn", 0.1583, 0.1605, 0.5159], ["O", 0.7091, 0.753, 0.4821], ["Mg", 0.0821, 0.3407, 0.7657], ["O", 0.38, 0.3768, 0.9809], ["Sn", 0.1948, 0.2924, 0.861], ["Mg", 0.9473, 0.1076, 0.8263], ["Mg", 0.7076, 0.1819, 0.9202], ["O", 0.6412, 0.1051, 0.4548], ["O", 0.6268, 0.994, 0.7364], ["O", 0.2358, 0.7946, 0.474], ["O", 0.9241, 0.4298, 0.9861], ["O", 0.0436, 0.0215, 0.4857], ["O", 0.113, 0.9059, 0.6084], ["O", 0.5346, 0.3968, 0.687], ["O", 0.6527, 0.8832, 0.5957], ["O", 0.8728, 0.6199, 0.8097], ["O", 0.982, 0.5975, 0.8842], ["Mg", 0.1929, 0.3591, 0.6753], ["O", 0.1983, 0.265, 0.7251], ["Mg", 0.7149, 0.3711, 0.6091], ["O", 0.4294, 0.4138, 0.7634], ["O", 0.0541, 0.3786, 0.8836], ["O", 0.1855, 0.2112, 0.4602], ["O", 0.0621, 0.7874, 0.7478], ["O", 0.4665, 0.6632, 0.6293], ["O", 0.5532, 0.3082, 0.6194], ["Mg", 0.2106, 0.0553, 0.8986], ["O", 0.3216, 0.4859, 0.6762], ["O", 0.6918, 0.2741, 0.7235], ["O", 0.6058, 0.0561, 0.6531], ["Mg", 0.2416, 0.0374, 0.6036], ["O", 0.7675, 0.1233, 0.7982], ["O", 0.8189, 0.2809, 0.5703], ["O", 0.0374, 0.704, 0.963], ["O", 0.8913, 0.0905, 0.6157], ["O", 0.8949, 0.8778, 0.451], ["O", 0.2113, 0.2836, 0.802], ["O", 0.4364, 0.9146, 0.4596], ["O", 0.0755, 0.4956, 0.7944], ["Sn", 0.1402, 0.6532, 0.7807], ["O", 0.4355, 0.7155, 0.8755], ["Mg", 0.1611, 0.6723, 0.5104], ["O", 0.9986, 0.7302, 0.5279], ["O", 0.8804, 0.8853, 0.8196], ["Sn", 0.9057, 0.438, 0.6932], ["Mg", 0.4298, 0.7991, 0.6654], ["Sn", 0.9274, 0.8979, 0.7588], ["Mg", 0.1164, 0.5945, 0.9241], ["Mg", 0.2082, 0.8325, 0.7129], ["O", 0.6063, 0.1201, 0.5615], ["O", 0.8402, 0.2728, 0.9422], ["Mg", 0.3472, 0.0644, 0.826], ["O", 0.3741, 0.9046, 0.6173], ["O", 0.7037, 0.4067, 0.7904], ["O", 0.1106, 0.1368, 0.6287], ["O", 0.8278, 0.6937, 0.6053], ["O", 0.5418, 0.7121, 0.9594], ["Sn", 0.2732, 0.7752, 0.8536], ["O", 0.0646, 0.2137, 0.9539], ["O", 0.8663, 0.3571, 0.6421], ["Mg", 0.3718, 0.6972, 0.9335], ["O", 0.9995, 0.0537, 0.771], ["O", 0.3802, 0.8734, 0.716], ["O", 0.2602, 0.5636, 0.9554], ["O", 0.9709, 0.412, 0.4691], ["Mg", 0.0944, 0.8384, 0.9312], ["O", 0.5438, 0.2484, 0.9407], ["O", 0.1598, 0.611, 0.6068], ["O", 0.7998, 0.958, 0.5323], ["O", 0.3642, 0.4342, 0.5937], ["O", 0.8359, 0.8288, 0.9824], ["Mg", 0.6537, 0.5946, 0.5058], ["O", 0.2593, 0.284, 0.5463], ["O", 0.4948, 0.9239, 0.5389], ["Mg", 0.9438, 0.889, 0.5108], ["O", 0.7939, 0.516, 0.5272], ["Mg", 0.9732, 0.2138, 0.9036], ["O", 0.2733, 0.9447, 0.8585], ["Mg", 0.3876, 0.448, 0.5074], ["Sn", 0.8892, 0.3617, 0.5197], ["Sn", 0.6456, 0.6997, 0.6143], ["O", 0.0929, 0.1439, 0.8662], ["Mg", 0.7122, 0.7135, 0.9453], ["O", 0.9652, 0.8724, 0.8956], ["Mg", 0.7767, 0.0952, 0.5706], ["O", 0.293, 0.0733, 0.7686], ["O", 0.1868, 0.9737, 0.9492], ["Sn", 0.3488, 0.2555, 0.7626], ["O", 0.0703, 0.4854, 0.6928], ["O", 0.759, 0.2722, 0.4869], ["Mg", 0.4128, 0.5479, 0.847], ["O", 0.4297, 0.1549, 0.4701], ["O", 0.6199, 0.7909, 0.6685], ["O", 0.2394, 0.6468, 0.7321], ["O", 0.2712, 0.7716, 0.5472], ["O", 0.4605, 0.2075, 0.8133]]}, "structure_after_r2scan": {"lattice_angstrom": [[11.361, 0.0, 0.0], [0.0, 11.361, 0.0], [0.0, 0.0, 33.143]], "sites_fractional": [["Ge", 0.0024, 0.9886, 0.4318], ["Ge", 0.3335, 0.2287, 0.4387], ["Ge", 0.034, 0.491, 0.4269], ["Ge", 0.2238, 0.7226, 0.4237], ["Ge", 0.51, 0.0252, 0.4318], ["Ge", 0.744, 0.221, 0.4333], ["Ge", 0.4863, 0.4814, 0.4261], ["Ge", 0.7784, 0.7797, 0.4307], ["Ge", 0.1561, 0.3547, 0.3873], ["Ge", 0.3888, 0.1197, 0.3801], ["Ge", 0.1234, 0.8721, 0.3844], ["Ge", 0.377, 0.6214, 0.3843], ["Ge", 0.6333, 0.3659, 0.3888], ["Ge", 0.8888, 0.1271, 0.3882], ["Ge", 0.6319, 0.8855, 0.3891], ["Ge", 0.881, 0.6174, 0.3921], ["Ge", 0.0084, 0.2596, 0.3439], ["Ge", 0.2488, 0.9983, 0.3423], ["Ge", 0.9935, 0.7459, 0.3434], ["Ge", 0.2471, 0.4981, 0.3419], ["Ge", 0.5066, 0.2547, 0.3413], ["Ge", 0.7554, 0.0035, 0.344], ["Ge", 0.5068, 0.7551, 0.3449], ["Ge", 0.753, 0.5013, 0.3452], ["Ge", 0.125, 0.125, 0.2999], ["Ge", 0.375, 0.375, 0.2999], ["Ge", 0.125, 0.625, 0.2999], ["Ge", 0.375, 0.875, 0.2999], ["Ge", 0.625, 0.125, 0.2999], ["Ge", 0.875, 0.375, 0.2999], ["Ge", 0.625, 0.625, 0.2999], ["Ge", 0.875, 0.875, 0.2999], ["Ge", 0.0, 0.0, 0.2571], ["Ge", 0.25, 0.25, 0.2571], ["Ge", 0.0, 0.5, 0.2571], ["Ge", 0.25, 0.75, 0.2571], ["Ge", 0.5, 0.0, 0.2571], ["Ge", 0.75, 0.25, 0.2571], ["Ge", 0.5, 0.5, 0.2571], ["Ge", 0.75, 0.75, 0.2571], ["Ge", 0.125, 0.375, 0.2142], ["Ge", 0.375, 0.125, 0.2142], ["Ge", 0.125, 0.875, 0.2142], ["Ge", 0.375, 0.625, 0.2142], ["Ge", 0.625, 0.375, 0.2142], ["Ge", 0.875, 0.125, 0.2142], ["Ge", 0.625, 0.875, 0.2142], ["Ge", 0.875, 0.625, 0.2142], ["Ge", 0.0, 0.25, 0.1714], ["Ge", 0.25, 0.0, 0.1714], ["Ge", 0.0, 0.75, 0.1714], ["Ge", 0.25, 0.5, 0.1714], ["Ge", 0.5, 0.25, 0.1714], ["Ge", 0.75, 0.0, 0.1714], ["Ge", 0.5, 0.75, 0.1714], ["Ge", 0.75, 0.5, 0.1714], ["Ge", 0.125, 0.125, 0.1285], ["Ge", 0.375, 0.375, 0.1285], ["Ge", 0.125, 0.625, 0.1285], ["Ge", 0.375, 0.875, 0.1285], ["Ge", 0.625, 0.125, 0.1285], ["Ge", 0.875, 0.375, 0.1285], ["Ge", 0.625, 0.625, 0.1285], ["Ge", 0.875, 0.875, 0.1285], ["Ge", 0.9995, 0.0044, 0.0841], ["Ge", 0.2476, 0.2493, 0.0814], ["Ge", 0.0114, 0.4907, 0.086], ["Ge", 0.2463, 0.7479, 0.086], ["Ge", 0.4937, 0.0076, 0.0843], ["Ge", 0.7502, 0.243, 0.0836], ["Ge", 0.5056, 0.4957, 0.0857], ["Ge", 0.7439, 0.7543, 0.0875], ["Ge", 0.1125, 0.3601, 0.0358], ["Ge", 0.37, 0.1198, 0.0342], ["Ge", 0.1143, 0.8688, 0.0425], ["Ge", 0.3698, 0.6143, 0.0463], ["Ge", 0.6252, 0.366, 0.0398], ["Ge", 0.875, 0.1228, 0.0365], ["Ge", 0.6178, 0.8791, 0.0441], ["Ge", 0.8736, 0.6208, 0.0521], ["Ge", 0.9543, 0.2621, 0.9842], ["Ge", 0.2545, 0.9579, 0.9954], ["Ge", 0.9673, 0.7481, 0.0046], ["Ge", 0.2688, 0.4786, 0.9999], ["Ge", 0.4821, 0.2705, 0.9914], ["Ge", 0.7638, 0.9651, 0.9981], ["Ge", 0.475, 0.7604, 0.0079], ["Ge", 0.7778, 0.4877, 0.0071], ["O", 0.7281, 0.7654, 0.8978], ["O", 0.816, 0.4481, 0.8708], ["O", 0.3766, 0.3795, 0.4481], ["Sn", 0.4346, 0.2681, 0.5745], ["O", 0.0173, 0.2219, 0.5396], ["O", 0.1203, 0.7702, 0.8213], ["O", 0.5209, 0.5388, 0.4743], ["Mg", 0.5856, 0.1884, 0.5037], ["O", 0.1222, 0.3564, 0.6183], ["Sn", 0.7915, 0.9296, 0.8952], ["O", 0.9463, 0.3021, 0.7296], ["O", 0.1251, 0.6132, 0.4472], ["O", 0.4909, 0.9723, 0.8009], ["Sn", 0.9536, 0.7507, 0.8431], ["Sn", 0.9602, 0.4684, 0.8383], ["Mg", 0.5974, 0.7729, 0.8562], ["O", 0.3032, 0.6349, 0.8135], ["O", 0.7212, 0.0062, 0.9474], ["Mg", 0.1465, 0.0945, 0.7358], ["O", 0.251, 0.0184, 0.5367], ["O", 0.4558, 0.1685, 0.7191], ["Mg", 0.6812, 0.4917, 0.84], ["O", 0.1188, 0.9723, 0.6952], ["Mg", 0.5747, 0.215, 0.6772], ["Sn", 0.2428, 0.7684, 0.6023], ["Sn", 0.3453, 0.8917, 0.5075], ["O", 0.8531, 0.0859, 0.8797], ["Sn", 0.6121, 0.4201, 0.7388], ["Sn", 0.5253, 0.0003, 0.5974], ["O", 0.6484, 0.6526, 0.8176], ["O", 0.6253, 0.6859, 0.5496], ["O", 0.2109, 0.7319, 0.9053], ["O", 0.5428, 0.4408, 0.8664], ["O", 0.3223, 0.4006, 0.873], ["Mg", 0.3961, 0.5489, 0.7295], ["O", 0.3933, 0.1227, 0.6028], ["O", 0.7906, 0.5212, 0.7219], ["Sn", 0.457, 0.0023, 0.7415], ["Sn", 0.6625, 0.8497, 0.5311], ["Sn", 0.7029, 0.9243, 0.6855], ["O", 0.3279, 0.1695, 0.8796], ["O", 0.2576, 0.7491, 0.6605], ["Mg", 0.1964, 0.5937, 0.6706], ["Sn", 0.986, 0.2458, 0.6036], ["O", 0.3562, 0.8398, 0.9817], ["O", 0.6562, 0.9409, 0.8556], ["Sn", 0.6154, 0.0835, 0.8228], ["O", 0.5077, 0.3288, 0.5256], ["Sn", 0.9117, 0.6123, 0.558], ["Sn", 0.7352, 0.6525, 0.7648], ["O", 0.8812, 0.9488, 0.6869], ["Sn", 0.8153, 0.2686, 0.7697], ["O", 0.6112, 0.1823, 0.8726], ["Mg", 0.827, 0.4294, 0.9276], ["O", 0.9484, 0.3064, 0.8088], ["Sn", 0.0184, 0.9929, 0.6461], ["O", 0.0075, 0.4629, 0.5556], ["O", 0.5756, 0.595, 0.74], ["O", 0.6502, 0.5174, 0.618], ["Sn", 0.469, 0.2875, 0.8794], ["O", 0.7361, 0.543, 0.9593], ["O", 0.2471, 0.5195, 0.5219], ["Sn", 0.1927, 0.4499, 0.5729], ["Sn", 0.4796, 0.4787, 0.6377], ["O", 0.7916, 0.7975, 0.7367], ["Sn", 0.161, 0.1538, 0.5138], ["O", 0.7143, 0.7488, 0.4797], ["Mg", 0.0868, 0.3383, 0.7656], ["O", 0.3731, 0.375, 0.9808], ["Sn", 0.1933, 0.2861, 0.8606], ["Mg", 0.9398, 0.0689, 0.8251], ["Mg", 0.698, 0.17, 0.923], ["O", 0.6441, 0.1052, 0.4514], ["O", 0.6312, 0.9872, 0.734], ["O", 0.2375, 0.7915, 0.4718], ["O", 0.9112, 0.4213, 0.985], ["O", 0.0469, 0.0172, 0.4834], ["O", 0.1191, 0.9, 0.6063], ["O", 0.5479, 0.3946, 0.685], ["O", 0.6563, 0.8754, 0.5932], ["O", 0.8838, 0.626, 0.8042], ["O", 0.0085, 0.6087, 0.8739], ["Mg", 0.1981, 0.3549, 0.674], ["O", 0.2038, 0.2632, 0.7243], ["Mg", 0.7199, 0.3647, 0.6076], ["O", 0.4376, 0.4074, 0.7613], ["O", 0.0562, 0.3784, 0.8819], ["O", 0.1924, 0.2094, 0.4596], ["O", 0.067, 0.7752, 0.7417], ["O", 0.4699, 0.6562, 0.6269], ["O", 0.5568, 0.3018, 0.6179], ["Mg", 0.2124, 0.0487, 0.8977], ["O", 0.3291, 0.4788, 0.6747], ["O", 0.6976, 0.2669, 0.724], ["O", 0.61, 0.0479, 0.6513], ["Mg", 0.2469, 0.0329, 0.6007], ["O", 0.7711, 0.1228, 0.7987], ["O", 0.8243, 0.2783, 0.5685], ["O", 0.0303, 0.6966, 0.9601], ["O", 0.897, 0.0862, 0.6125], ["O", 0.8997, 0.8721, 0.4488], ["O", 0.217, 0.2815, 0.8016], ["O", 0.4452, 0.9044, 0.4579], ["O", 0.0822, 0.4964, 0.7919], ["Sn", 0.1526, 0.649, 0.7773], ["O", 0.4373, 0.7061, 0.8761], ["Mg", 0.166, 0.6666, 0.5079], ["O", 0.0038, 0.725, 0.5262], ["O", 0.8985, 0.8886, 0.8108], ["Sn", 0.9132, 0.4336, 0.6918], ["Mg", 0.4347, 0.7944, 0.6629], ["Sn", 0.9395, 0.8958, 0.7492], ["Mg", 0.116, 0.5883, 0.9213], ["Mg", 0.2146, 0.8294, 0.7097], ["O", 0.6114, 0.1146, 0.5592], ["O", 0.8348, 0.2592, 0.9412], ["Mg", 0.3501, 0.0603, 0.8245], ["O", 0.3799, 0.899, 0.6149], ["O", 0.7111, 0.405, 0.7896], ["O", 0.1158, 0.1323, 0.627], ["O", 0.8315, 0.6857, 0.603], ["O", 0.5278, 0.7032, 0.9619], ["Sn", 0.2815, 0.7709, 0.8525], ["O", 0.0619, 0.2129, 0.9514], ["O", 0.8716, 0.3496, 0.6413], ["Mg", 0.3654, 0.6941, 0.9347], ["O", 0.0001, 0.0544, 0.7662], ["O", 0.3851, 0.8728, 0.7131], ["O", 0.2546, 0.5617, 0.9554], ["O", 0.9773, 0.4062, 0.4673], ["Mg", 0.0886, 0.8319, 0.9293], ["O", 0.5371, 0.2467, 0.9415], ["O", 0.1684, 0.6047, 0.605], ["O", 0.8038, 0.9512, 0.5303], ["O", 0.3682, 0.4266, 0.5927], ["O", 0.8375, 0.8279, 0.9827], ["Mg", 0.6591, 0.5902, 0.5028], ["O", 0.2592, 0.2751, 0.5467], ["O", 0.4986, 0.9185, 0.5369], ["Mg", 0.948, 0.8832, 0.5081], ["O", 0.8002, 0.5122, 0.5243], ["Mg", 0.9674, 0.2036, 0.9018], ["O", 0.2836, 0.9402, 0.8583], ["Mg", 0.394, 0.4453, 0.5048], ["Sn", 0.8938, 0.3569, 0.5171], ["Sn", 0.6486, 0.6933, 0.6112], ["O", 0.0923, 0.1365, 0.8653], ["Mg", 0.6955, 0.7025, 0.9494], ["O", 0.9593, 0.8613, 0.8915], ["Mg", 0.7828, 0.0921, 0.5668], ["O", 0.2965, 0.0693, 0.7668], ["O", 0.181, 0.9678, 0.9482], ["Sn", 0.3543, 0.2511, 0.762], ["O", 0.0773, 0.4827, 0.6913], ["O", 0.7644, 0.267, 0.4851], ["Mg", 0.4103, 0.5386, 0.849], ["O", 0.4318, 0.1419, 0.4704], ["O", 0.6231, 0.7821, 0.6658], ["O", 0.2543, 0.6445, 0.7299], ["O", 0.2779, 0.7664, 0.5446], ["O", 0.465, 0.2026, 0.8125]]}, "definitions": "The barrier for holes is the channel's valence edge less the insulator's, and that for electrons is the insulator's conduction edge less the channel's. By our own rule, the glass's valence edge passes over one filled level for every 20 anions, which in oxides usually puts it 0.2 to 0.7 eV under the highest, and with nitrogen can put it further. Its conduction edge passes over up to as many empty levels that are spread over fewer than ten atoms.", "notes_on_the_results": {"why_null": "Most of this design's stacks have no gap, so charge can cross their interfaces and pin the line-up. The mean barriers are left null, as are those of each stack with no gap."}, "run_times": ["r²SCAN and HSE06 on the channel's crystal in our DFT code (8 atoms): 44 s on 16 vCPUs (Intel Xeon).", "melt, quench and vibrations of the glass with PET-MAD, 6 runs (120 atoms): 2,056 to 3,907 s each on 4 vCPUs (AMD EPYC).", "r²SCAN relaxation of the glass in our DFT code, 6 runs (120 atoms): 142 to 683 s each on 16 vCPUs (AMD EPYC, Intel Xeon).", "levels of the glass in our DFT code, once with HSE06 and twice with dielectric-dependent PBE0, 6 runs (120 atoms): 348 to 706 s each on 16 vCPUs (AMD EPYC, Intel Xeon).", "melt and quench of the insulator on the channel with PET-MAD, 10 runs (249 atoms): 599 to 1,864 s each on 16 vCPUs (AMD EPYC, Intel Xeon).", "r²SCAN relaxation of the stack in our DFT code, 10 runs (249 atoms): 312 to 778 s each on 16 vCPUs (AMD EPYC, Intel Xeon)."]}